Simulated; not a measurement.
{"formula": "Ca(H2PO4)2·H2O", "space_group": "P-1", "property": "large polarons", "method": {"name": "r²SCAN+rVV10, by Fröhlich's model and Feynman's solution of it, from the band masses, the Born charges and the vibrations at Γ, with the response to a field in r²SCAN", "program": "dft", "known_error": "In our tests on six simple semiconductors and halides, the electrons' coupling lay within 20% of the value that follows from measurements in five (listed by Devreese, arXiv:cond-mat/0004497) and was half of it in CuCl (whose measured phonon we took from memory), and holes, edges of d or f bands and compounds of Pb, Bi or Po weren't tested."}, "notes": ["Masses are in electron masses, at the polar phonons' energy from each band edge, and α is the Fröhlich coupling. The model leaves out short-range forces, which can trap a carrier whatever its α.", "Here k is in the reciprocal vectors of the cell that is given.", "The remaining notes are on the crystal's structure and ground state.", "The gap in r²SCAN+rVV10 is typically 20 to 30% too narrow, by our tests."], "values": {"electron_frohlich_coupling": 2.92, "electron_polaron_binding_meV": 212, "electron_polaron_mass_m_e": 1.1, "hole_frohlich_coupling": 11.4, "hole_polaron_binding_meV": null, "hole_polaron_mass_m_e": null, "mean_longitudinal_polar_phonon_meV": 70}, "structure": {"cell": {"a": 5.582, "b": 6.139, "c": 11.851, "alpha": 93.12, "beta": 96.38, "gamma": 114.05}, "sites": [["Ca", "2i", 0.0388, 0.2746, 0.1035], ["H", "2i", 0.0462, 0.2147, 0.4922], ["H", "2i", 0.0494, 0.639, 0.3079], ["H", "2i", 0.1611, 0.618, 0.6948], ["H", "2i", 0.3105, 0.4338, 0.7927], ["H", "2i", 0.3416, 0.7928, 0.522], ["H", "2i", 0.4363, 0.0452, 0.1954], ["P", "2i", 0.2708, 0.1136, 0.3738], ["P", "2i", 0.4692, 0.2226, 0.902], ["O", "2i", 0.0698, 0.5015, 0.7458], ["O", "2i", 0.1504, 0.2763, 0.4288], ["O", "2i", 0.1735, 0.8716, 0.4216], ["O", "2i", 0.2143, 0.0984, 0.2456], ["O", "2i", 0.2384, 0.1593, 0.9671], ["O", "2i", 0.253, 0.6718, 0.0348], ["O", "2i", 0.4061, 0.9779, 0.8281], ["O", "2i", 0.4178, 0.7538, 0.594], ["O", "2i", 0.4787, 0.4153, 0.817]], "relaxed_in": "r²SCAN+rVV10", "starting_structure": "a measured one from the Crystallography Open Database"}, "ground_state": {"method": "r²SCAN+rVV10", "program": "dft", "energy_above_hull_meV_per_atom": 0, "magnetic_order": "none"}, "notes_on_the_results": {"notes": ["ε∞ is 2.35 and ε₀ is 5.63, and 1/ε∞ − 1/ε₀, as a mean over directions, is 0.247. The longitudinal polar modes that screen most lie between 26 and 209 meV. One mean stands for them only roughly.", "Electrons, at Γ: the conductivity mass is 0.59, and α uses ⟨√m⟩² = 0.58. Summed over the polar modes, α is 2.92, and with a mean phonon of 70 meV the length √(ħ/2mω) is 9.7 Å. The polaron is bound by 212 meV, and its mass is 1.1.", "Holes, at the zone-boundary point k = (0, 0.5, 0): the conductivity mass is 9.4, and α uses ⟨√m⟩² = 9.1, over 2 bands. Summed over the polar modes, α is 11.42, and with a mean phonon of 70 meV the length √(ħ/2mω) is 2.4 Å. The polaron is bound by 1170 meV, and its mass is 3000. With the band's anisotropy, the coupling adds to the polaron's mass, to first order, as α = 15.16 would in a round band. The bands' mixing, which is left out, would make the polaron heavier. By direction and band, the masses run from about 1.6 to 55 or more, so one mass stands for them only roughly. The polaron's binding and mass count as no value, since so strongly coupled a carrier may well trap itself and hop, which a large polaron's model doesn't describe. Many carriers would lie further from the edge than the band was followed, so the conductivity mass and the polaron's mass are rough. At Γ the valence bands are within 0.05 eV of this edge, so these carriers' values are rough.", "Each band within 0.12 eV of an edge is calculated out to 0.4 Å⁻¹ from it, and interpolated smoothly between the calculated directions. The conductivity mass is from the carriers' mean squared speed in those bands, by Boltzmann's weights. Their kT is set to two fifths of the phonons' energy, so that a parabolic band's current would be carried at that energy.", "For the coupling and the range of masses, a band is taken as a parabola in each direction, which understates α and the polaron's mass where it flattens further out. Where it doesn't reach the phonons' energy, the parabola is fitted where it comes nearest to that, and is rough. In the coupling, a split-off band counts by its Boltzmann factor at 300 K, or is left out if it's over 0.04 eV away and flat in some direction. A polaron's mass is the conductivity mass times the factor that Feynman's whole solution gives for the ellipsoid that best fits its band."]}, "run_times": {"this_property": ["r²SCAN+rVV10 finite-difference Γ-point phonons with their ground state (36 atoms, 30 k-points): 9.4 min on 16 vCPUs (Intel Xeon).", "r²SCAN DFPT permittivity and Born charges with their ground state (36 atoms, 30 k-points, further k-points of its own for the field's response): 22 s on 16 vCPUs (Intel Xeon).", "r²SCAN+rVV10 single point with band energies, 5 runs (36 atoms, 30 k-points): from 6 s (bands at 1 k-point) to 82 s (bands at 189 k-points) on 16 vCPUs, summing to 2.6 min.", "Together these used 3.3 vCPU-hours."]}}